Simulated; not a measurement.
{"material": "amorphous Zn₀.₆Y₀.₄O₁.₂ on monolayer WS₂", "family": "amorphous insulators on monolayer channels", "design": {"channel": "WS2", "host": "Zn", "guest": "Y", "share": 0.4, "nitrogen": 0}, "what": "one cell of amorphous Zn₀.₆Y₀.₄O₁.₂", "formula": "Y22Zn33O66", "method": "Quenched from the melt with the learned potential PET-MAD, which also gave the vibrations, and relaxed with its cell in r²SCAN (our DFT code). The gap with vibrations is from one snapshot, so its difference from the gap at rest is noisy. A gap is at Γ. It passes over one filled level for every 20 anions, and up to as many empty ones that are spread over fewer than ten atoms. The optical permittivity is from r²SCAN in VASP.", "check_against_measurements": {"summary": "This method failed its check, against 20 barriers for holes by photoemission on MoS₂ and WS₂ of one or more layers. A change of insulator was 1.31 eV off (root mean square), where 0.5 was allowed and predicting no change gives 1.28. The values were 1.0 eV off, and the worst, one each of TiO₂ and ZnO, 2.5 eV. Three changes of channel on silica were 0.95 eV off, against 0.57. Six conduction edges by internal photoemission were from 0.4 eV too low to 1.4 eV too high. These figures are from before hydrogen was tethered to the anions in the melt. The channel's gap, which the barrier for electrons subtracts, is unchecked, as are the density, the permittivity and the bonds.", "properties": {}}, "caveats": ["By our own rule, a cell is partly crystallised if its cations' strongest Bragg peak is over half a perfect crystal's. Glassy ones have 0.15 to 0.4 of it, and some lie between.", "The hybrid's gaps of these glasses can miss those of real films by about 2 eV either way. Silica's is 9.9 eV against a measured 8.9 (Afanas'ev and Stesmans, 2000)."], "quench_ps": 14.4, "partly_crystallised": false, "density_g_cm3": 5.149, "optical_permittivity_zz": 3.795, "gap_ev": {"r2scan": 2.623, "hse06": 3.748, "dielectric_dependent_pbe0": 4.605, "dielectric_dependent_pbe0_with_vibrations": 4.485}, "cations": {"Y": {"anions_around": 6.091, "median_bond_angstrom": 2.284}, "Zn": {"anions_around": 4.0, "median_bond_angstrom": 1.98}}, "largest_force_left_ev_angstrom": 0.042, "structure_from_learned_potential": {"lattice_angstrom": [[11.933, 0.0, 0.0], [0.0, 11.933, 0.0], [0.0, 0.0, 11.933]], "sites_fractional": [["Zn", 0.1791, 0.7839, 0.8367], ["Y", 0.0121, 0.8424, 0.6437], ["Zn", 0.5256, 0.0595, 0.691], ["Y", 0.7049, 0.9034, 0.8855], ["Zn", 0.1234, 0.5209, 0.9475], ["O", 0.4192, 0.5476, 0.9212], ["O", 0.9762, 0.5117, 0.5714], ["O", 0.2161, 0.6491, 0.9127], ["Zn", 0.3478, 0.5039, 0.4675], ["Zn", 0.2281, 0.6947, 0.5777], ["O", 0.0095, 0.1003, 0.7512], ["Zn", 0.7468, 0.6504, 0.5272], ["O", 0.984, 0.8472, 0.2328], ["O", 0.2079, 0.9547, 0.2454], ["Zn", 0.6746, 0.3878, 0.0219], ["Y", 0.2688, 0.0433, 0.7218], ["O", 0.8281, 0.8598, 0.73], ["Y", 0.7349, 0.9022, 0.5789], ["O", 0.1611, 0.2318, 0.2027], ["Zn", 0.5592, 0.6285, 0.9186], ["O", 0.8902, 0.5992, 0.8172], ["O", 0.8763, 0.7619, 0.522], ["O", 0.8954, 0.292, 0.7022], ["Zn", 0.9011, 0.7603, 0.8397], ["O", 0.8124, 0.7732, 0.976], ["O", 0.7103, 0.5047, 0.6263], ["Zn", 0.0133, 0.0014, 0.8854], ["O", 0.1589, 0.2683, 0.6077], ["Zn", 0.9217, 0.9386, 0.3493], ["O", 0.1393, 0.9811, 0.6005], ["O", 0.0317, 0.8524, 0.8327], ["Zn", 0.7799, 0.0612, 0.1708], ["Zn", 0.2973, 0.3143, 0.8924], ["O", 0.3256, 0.0691, 0.4319], ["O", 0.668, 0.0197, 0.73], ["O", 0.3632, 0.6898, 0.6665], ["O", 0.364, 0.3808, 0.768], ["O", 0.3437, 0.8353, 0.0788], ["Y", 0.5917, 0.4453, 0.4838], ["Zn", 0.3233, 0.301, 0.6387], ["O", 0.9726, 0.2863, 0.4512], ["Zn", 0.8947, 0.1539, 0.0091], ["Zn", 0.4685, 0.7919, 0.7234], ["Y", 0.8241, 0.127, 0.7505], ["Zn", 0.4285, 0.948, 0.4989], ["Zn", 0.5983, 0.2843, 0.2286], ["Y", 0.8603, 0.5048, 0.2707], ["Y", 0.5093, 0.1142, 0.076], ["Zn", 0.3985, 0.394, 0.2817], ["O", 0.4272, 0.3586, 0.5155], ["O", 0.1133, 0.0134, 0.0133], ["Zn", 0.4245, 0.4243, 0.0294], ["O", 0.0289, 0.2459, 0.9691], ["Y", 0.6125, 0.9352, 0.2945], ["O", 0.2468, 0.4211, 0.3481], ["O", 0.7756, 0.9844, 0.3836], ["Zn", 0.0697, 0.9568, 0.1532], ["Y", 0.8422, 0.3826, 0.556], ["O", 0.5286, 0.692, 0.0718], ["O", 0.1147, 0.7692, 0.4847], ["O", 0.3661, 0.8312, 0.403], ["O", 0.2335, 0.5254, 0.5746], ["Y", 0.15, 0.4409, 0.1878], ["Y", 0.0689, 0.2805, 0.7887], ["O", 0.9325, 0.0884, 0.1604], ["Y", 0.5701, 0.5931, 0.2252], ["Y", 0.2991, 0.5493, 0.7686], ["O", 0.1221, 0.4576, 0.7967], ["O", 0.5737, 0.7717, 0.8404], ["O", 0.6778, 0.2691, 0.4926], ["O", 0.3251, 0.1151, 0.0577], ["Zn", 0.8383, 0.8101, 0.142], ["O", 0.4096, 0.1564, 0.6464], ["Zn", 0.5036, 0.8423, 0.0263], ["O", 0.7227, 0.9154, 0.1476], ["Zn", 0.2748, 0.9632, 0.9973], ["Y", 0.0045, 0.2023, 0.2823], ["O", 0.7609, 0.5226, 0.4198], ["Zn", 0.168, 0.1748, 0.0241], ["Zn", 0.7356, 0.1233, 0.4646], ["O", 0.4064, 0.5128, 0.1696], ["O", 0.5735, 0.4158, 0.3042], ["Y", 0.832, 0.5931, 0.0084], ["O", 0.4787, 0.5783, 0.4185], ["Y", 0.3283, 0.6499, 0.0595], ["Y", 0.1153, 0.4186, 0.4853], ["O", 0.5574, 0.9799, 0.9695], ["Y", 0.4713, 0.1861, 0.4651], ["O", 0.5349, 0.3078, 0.0559], ["Y", 0.1911, 0.9266, 0.4262], ["O", 0.2225, 0.1824, 0.8439], ["O", 0.029, 0.5547, 0.3452], ["O", 0.8492, 0.0698, 0.5783], ["O", 0.0377, 0.0466, 0.3958], ["Zn", 0.3561, 0.8698, 0.2382], ["O", 0.4222, 0.934, 0.6592], ["O", 0.2735, 0.9138, 0.8446], ["Zn", 0.9359, 0.3579, 0.0475], ["O", 0.7981, 0.2868, 0.0046], ["O", 0.5775, 0.0249, 0.478], ["O", 0.6241, 0.7599, 0.5521], ["O", 0.5823, 0.7603, 0.3019], ["Zn", 0.9921, 0.654, 0.4694], ["O", 0.2459, 0.4024, 0.0213], ["O", 0.1754, 0.6217, 0.1605], ["O", 0.9661, 0.3648, 0.2126], ["Y", 0.2992, 0.1183, 0.2473], ["O", 0.4363, 0.2347, 0.2844], ["O", 0.8436, 0.0366, 0.9132], ["Y", 0.027, 0.1341, 0.5617], ["O", 0.9949, 0.5054, 0.0366], ["Zn", 0.5021, 0.7347, 0.4451], ["O", 0.458, 0.9991, 0.2169], ["Zn", 0.7469, 0.534, 0.7715], ["O", 0.1109, 0.6981, 0.7005], ["Zn", 0.0446, 0.6859, 0.2224], ["Zn", 0.0197, 0.562, 0.7211], ["O", 0.6823, 0.5186, 0.9137], ["O", 0.7226, 0.5043, 0.1388], ["O", 0.8839, 0.6602, 0.1794], ["O", 0.6494, 0.138, 0.2078]]}, "structure_after_r2scan": {"lattice_angstrom": [[11.758, 0.111, -0.284], [0.111, 11.793, 0.157], [-0.284, 0.157, 12.033]], "sites_fractional": [["Zn", 0.1941, 0.7862, 0.819], ["Y", 0.9789, 0.8668, 0.6374], ["Zn", 0.5067, 0.0495, 0.7716], ["Y", 0.7111, 0.9152, 0.9086], ["Zn", 0.1139, 0.5127, 0.9476], ["O", 0.4097, 0.567, 0.926], ["O", 0.9782, 0.4934, 0.5696], ["O", 0.1966, 0.6501, 0.9122], ["Zn", 0.3432, 0.4986, 0.4694], ["Zn", 0.2103, 0.6914, 0.5775], ["O", 0.0279, 0.0792, 0.7426], ["Zn", 0.7501, 0.6943, 0.447], ["O", 0.9852, 0.8496, 0.228], ["O", 0.2137, 0.9726, 0.2431], ["Zn", 0.6618, 0.3875, 0.0215], ["Y", 0.2457, 0.0592, 0.7113], ["O", 0.815, 0.859, 0.7369], ["Y", 0.6692, 0.8959, 0.6182], ["O", 0.1641, 0.2321, 0.2039], ["Zn", 0.5551, 0.6385, 0.9331], ["O", 0.8801, 0.5927, 0.8196], ["O", 0.8881, 0.7853, 0.4747], ["O", 0.9131, 0.2625, 0.6768], ["Zn", 0.9059, 0.7539, 0.8383], ["O", 0.8264, 0.7762, 0.9764], ["O", 0.7051, 0.4439, 0.6449], ["Zn", 0.0253, 0.9902, 0.8855], ["O", 0.1688, 0.2496, 0.6144], ["Zn", 0.9239, 0.9091, 0.3672], ["O", 0.1366, 0.9683, 0.5886], ["O", 0.0405, 0.8439, 0.8184], ["Zn", 0.7888, 0.0605, 0.1806], ["Zn", 0.3205, 0.272, 0.9261], ["O", 0.3342, 0.0692, 0.4403], ["O", 0.6658, 0.036, 0.749], ["O", 0.3057, 0.7174, 0.709], ["O", 0.3528, 0.367, 0.801], ["O", 0.336, 0.8514, 0.0641], ["Y", 0.5922, 0.4626, 0.4943], ["Zn", 0.3437, 0.3001, 0.6621], ["O", 0.9774, 0.2828, 0.4421], ["Zn", 0.8848, 0.1583, 0.0001], ["Zn", 0.4253, 0.8135, 0.7608], ["Y", 0.8323, 0.1097, 0.7405], ["Zn", 0.437, 0.9451, 0.4968], ["Zn", 0.6237, 0.2708, 0.2958], ["Y", 0.8609, 0.5009, 0.2752], ["Y", 0.5243, 0.1336, 0.0707], ["Zn", 0.409, 0.3992, 0.2858], ["O", 0.4392, 0.358, 0.5397], ["O", 0.1217, 0.0159, 0.0136], ["Zn", 0.4078, 0.4348, 0.0287], ["O", 0.022, 0.2504, 0.9601], ["Y", 0.6187, 0.9274, 0.2857], ["O", 0.2525, 0.4142, 0.3537], ["O", 0.7865, 0.0008, 0.3367], ["Zn", 0.0695, 0.9616, 0.152], ["Y", 0.8416, 0.3763, 0.5477], ["O", 0.5236, 0.7092, 0.0827], ["O", 0.1417, 0.7541, 0.4416], ["O", 0.3932, 0.8416, 0.3793], ["O", 0.2414, 0.5211, 0.5856], ["Y", 0.1461, 0.4455, 0.1916], ["Y", 0.0761, 0.2767, 0.7862], ["O", 0.9396, 0.0917, 0.1455], ["Y", 0.5758, 0.5916, 0.2218], ["Y", 0.2861, 0.5384, 0.7835], ["O", 0.1105, 0.4591, 0.7953], ["O", 0.5597, 0.7922, 0.8622], ["O", 0.6791, 0.2522, 0.4669], ["O", 0.3315, 0.146, 0.0529], ["Zn", 0.8404, 0.8157, 0.1395], ["O", 0.4108, 0.1427, 0.6699], ["Zn", 0.4895, 0.856, 0.0033], ["O", 0.7122, 0.9255, 0.1174], ["Zn", 0.2815, 0.9926, 0.978], ["Y", 0.0063, 0.195, 0.279], ["O", 0.7634, 0.5264, 0.4248], ["Zn", 0.1528, 0.1831, 0.0429], ["Zn", 0.7445, 0.0992, 0.4562], ["O", 0.4061, 0.5177, 0.1695], ["O", 0.5796, 0.4222, 0.3151], ["Y", 0.8287, 0.5937, 0.0117], ["O", 0.4662, 0.582, 0.4174], ["Y", 0.3148, 0.6618, 0.0613], ["Y", 0.1191, 0.4106, 0.489], ["O", 0.5359, 0.0102, 0.9379], ["Y", 0.4826, 0.1825, 0.4933], ["O", 0.5159, 0.3134, 0.0233], ["Y", 0.1931, 0.9257, 0.4191], ["O", 0.22, 0.1676, 0.8496], ["O", 0.0323, 0.5462, 0.3517], ["O", 0.8509, 0.0349, 0.5746], ["O", 0.0332, 0.0392, 0.3933], ["Zn", 0.3548, 0.8834, 0.2202], ["O", 0.4807, 0.9165, 0.65], ["O", 0.3002, 0.9214, 0.8312], ["Zn", 0.931, 0.3581, 0.0453], ["O", 0.7915, 0.295, 0.9879], ["O", 0.5935, 0.01, 0.4655], ["O", 0.6322, 0.7314, 0.5516], ["O", 0.6341, 0.7449, 0.3196], ["Zn", 0.0057, 0.6546, 0.4784], ["O", 0.2361, 0.4045, 0.0277], ["O", 0.1745, 0.6278, 0.168], ["O", 0.9612, 0.3611, 0.2096], ["Y", 0.3174, 0.1286, 0.2526], ["O", 0.4514, 0.2376, 0.3145], ["O", 0.8593, 0.032, 0.9084], ["Y", 0.0219, 0.1323, 0.5552], ["O", 0.9937, 0.5064, 0.0445], ["Zn", 0.5082, 0.7339, 0.4394], ["O", 0.467, 0.0086, 0.2046], ["Zn", 0.7379, 0.5169, 0.7736], ["O", 0.0545, 0.6978, 0.6445], ["Zn", 0.0475, 0.6891, 0.2401], ["Zn", 0.9995, 0.561, 0.7157], ["O", 0.6741, 0.5276, 0.9144], ["O", 0.7184, 0.501, 0.1379], ["O", 0.8769, 0.6597, 0.1865], ["O", 0.6626, 0.1615, 0.1951]]}, "run_times": ["r²SCAN and HSE06 on the channel in our DFT code, 2 runs (3 to 12 atoms): 22 to 28 s each on 16 vCPUs (AMD EPYC, Intel Xeon).", "melt, quench and vibrations of the glass with PET-MAD, 6 runs (121 atoms): 2,053 to 3,051 s each on 4 vCPUs (AMD EPYC).", "r²SCAN relaxation of the glass in our DFT code, 6 runs (121 atoms): 161 to 612 s each on 16 vCPUs (AMD EPYC).", "levels of the glass in our DFT code, once with HSE06 and twice with dielectric-dependent PBE0, 6 runs (121 atoms): 383 to 697 s each on 16 vCPUs (AMD EPYC, Intel Xeon).", "melt and quench of the film with PET-MAD, 16 runs (144 atoms): 1,755 to 3,097 s each on 4 vCPUs (AMD EPYC, Intel Xeon).", "relaxation of the sheet on the film with PET-MAD and D3, 16 runs (180 atoms): 437 to 647 s each on 4 vCPUs (AMD EPYC, Intel Xeon).", "r²SCAN+rVV10 relaxation of the stack in our DFT code, 16 runs (180 atoms): 72 to 144 s each on 16 vCPUs (AMD EPYC, Intel Xeon)."]}